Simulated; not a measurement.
{"series": "A film of tetragonal (P4mm) PbZr₀.₅Ti₀.₅O₃ (001), 17 cation planes thick, at the polar bulk's lattice, between Cu(001) electrodes", "what_changes": "the film's endings", "about": "These values are gathered from the members' own records, and the series may have further members that aren't given here. A pair of members is compared in the methods that have both. The methods disagree on it if two put it in opposite orders, each by more than any stated margin, and it's otherwise too close to tell if one is within that margin. Signs are counted likewise. A percentage is null where the mean size is within the margin. Agreement between methods doesn't show that they're right.", "quantities": [{"quantity": "the electron barrier at the top electrode, with the polarisation pointing towards it, with HSE06's band edges, in eV", "methods_and_checks": ["Each is a shorted, periodic stack at 0 K, relaxed in r²SCAN+rVV10 in VASP from one domain, with interfaces that the learned potential PET-MAD proposed. The other methods are single points on that structure. The electrodes are strained onto the film, by amounts and in cells that can differ between members. An alloy is one ordered arrangement. A stack with an electrode of pure Fe, Co or Ni has collinear spin, and any other has no spin, even if it's magnetic. A barrier is the distance from the Fermi level to the film's band edge, extrapolated to its outermost cations along the straight line of the electrostatic potential at its middle's atoms, whose slope is the field. In a polar (001) fluorite that line is fitted with a tail from each face, which falls to 31% a plane, so its field is the one that the middle would have without the faces' distortions. The values with HSE06's edges are r²SCAN+rVV10's, moved by HSE06's shift of the edge in the film's bulk, so for one bulk their changes are r²SCAN+rVV10's own. These ideal interfaces miss our marks against measured ones, which are rough, oxidised and full of defects. Our 52 barriers with HSE06's edges are a mean of 0.6 eV (28%) off, counting three that we couldn't calculate as wholly wrong, and their changes between electrodes 0.47 eV (94%), with 71% of signs right. In GaN the Fermi level always came out too near the valence band, by up to 1.2 eV. In our own tests, HSE06 in the whole stack differed from its edges alone by a mean of 0.15 eV, and by up to 0.7 (25%). An electrode twice as thick moved two stacks' barriers by up to 0.07 eV (3%), and Quantum ESPRESSO matched VASP's PBEsol barriers to a mean of 0.01 eV (under 1%). Faces of nearly the same energy can have very different barriers, and the search can miss a lower one. Between HfO₂, Hf₀.₅Zr₀.₅O₂ and ZrO₂ on one electrode, beyond the usual shift between those films, 30% of the barriers differed by over 0.25 eV (14% of their mean), and the worst by 2.5 eV, which can reverse the change on switching. So such a difference may come from the face that was found, and not from the film or electrode."], "members": [{"member": "ending in (Zr,Ti)O₂", "note": "It has no rotation axis, so its faces can slide as they relax. It has doubts on a band edge that may pin a lower method.", "HSE06's edges on r²SCAN+rVV10's line-up": 0.63}, {"member": "ending in PbO", "note": "It has no rotation axis, so its faces can slide as they relax. ", "HSE06's edges on r²SCAN+rVV10's line-up": 1.27}]}, {"quantity": "the electron barrier at the top electrode, with the polarisation pointing towards it, in eV", "methods_and_checks": ["Each is a shorted, periodic stack at 0 K, relaxed in r²SCAN+rVV10 in VASP from one domain, with interfaces that the learned potential PET-MAD proposed. The other methods are single points on that structure. The electrodes are strained onto the film, by amounts and in cells that can differ between members. An alloy is one ordered arrangement. A stack with an electrode of pure Fe, Co or Ni has collinear spin, and any other has no spin, even if it's magnetic. A barrier is the distance from the Fermi level to the film's band edge, extrapolated to its outermost cations along the straight line of the electrostatic potential at its middle's atoms, whose slope is the field. In a polar (001) fluorite that line is fitted with a tail from each face, which falls to 31% a plane, so its field is the one that the middle would have without the faces' distortions. These ideal interfaces miss our marks against measured ones, which are rough, oxidised and full of defects. Our 52 barriers with HSE06's edges are a mean of 0.6 eV (28%) off, counting three that we couldn't calculate as wholly wrong, and their changes between electrodes 0.47 eV (94%), with 71% of signs right. In GaN the Fermi level always came out too near the valence band, by up to 1.2 eV. In our own tests, HSE06 in the whole stack differed from its edges alone by a mean of 0.15 eV, and by up to 0.7 (25%). An electrode twice as thick moved two stacks' barriers by up to 0.07 eV (3%), and Quantum ESPRESSO matched VASP's PBEsol barriers to a mean of 0.01 eV (under 1%). Faces of nearly the same energy can have very different barriers, and the search can miss a lower one. Between HfO₂, Hf₀.₅Zr₀.₅O₂ and ZrO₂ on one electrode, beyond the usual shift between those films, 30% of the barriers differed by over 0.25 eV (14% of their mean), and the worst by 2.5 eV, which can reverse the change on switching. So such a difference may come from the face that was found, and not from the film or electrode."], "members": [{"member": "ending in (Zr,Ti)O₂", "note": "It has no rotation axis, so its faces can slide as they relax. It has doubts on a band edge that may pin a lower method.", "r²SCAN+rVV10": 0.32, "PBEsol": 0.15, "LDA": 0.1, "RPBE": 0.19}, {"member": "ending in PbO", "note": "It has no rotation axis, so its faces can slide as they relax. ", "r²SCAN+rVV10": 0.96, "PBEsol": 0.77, "LDA": 0.7, "RPBE": 0.79}], "agreement": {"margin": 0.05, "all methods": {"on_each_member's_sign": {"agree": 2, "disagree": 0}, "on_each_pair's_order": {"agree": 1, "disagree": 0}}, "PBEsol against r²SCAN+rVV10": {"on_each_member's_sign": {"agree": 2, "disagree": 0}, "on_each_pair's_order": {"agree": 1, "disagree": 0}, "mean_difference": -0.18, "mean_absolute_difference_as_percent_of_the_mean_size": 28.1, "mean_absolute_difference_in_changes_between_members_as_percent_of_their_mean_size": 3.1}, "LDA against r²SCAN+rVV10": {"on_each_member's_sign": {"agree": 2, "disagree": 0}, "on_each_pair's_order": {"agree": 1, "disagree": 0}, "mean_difference": -0.24, "mean_absolute_difference_as_percent_of_the_mean_size": 37.5, "mean_absolute_difference_in_changes_between_members_as_percent_of_their_mean_size": 6.3}, "RPBE against r²SCAN+rVV10": {"on_each_member's_sign": {"agree": 2, "disagree": 0}, "on_each_pair's_order": {"agree": 1, "disagree": 0}, "mean_difference": -0.15, "mean_absolute_difference_as_percent_of_the_mean_size": 23.4, "mean_absolute_difference_in_changes_between_members_as_percent_of_their_mean_size": 6.2}}}, {"quantity": "the electron barrier at the top electrode, with the polarisation pointing away from it, with HSE06's band edges, in eV", "methods_and_checks": ["Each is a shorted, periodic stack at 0 K, relaxed in r²SCAN+rVV10 in VASP from one domain, with interfaces that the learned potential PET-MAD proposed. The other methods are single points on that structure. The electrodes are strained onto the film, by amounts and in cells that can differ between members. An alloy is one ordered arrangement. A stack with an electrode of pure Fe, Co or Ni has collinear spin, and any other has no spin, even if it's magnetic. A barrier is the distance from the Fermi level to the film's band edge, extrapolated to its outermost cations along the straight line of the electrostatic potential at its middle's atoms, whose slope is the field. In a polar (001) fluorite that line is fitted with a tail from each face, which falls to 31% a plane, so its field is the one that the middle would have without the faces' distortions. The values with HSE06's edges are r²SCAN+rVV10's, moved by HSE06's shift of the edge in the film's bulk, so for one bulk their changes are r²SCAN+rVV10's own. These ideal interfaces miss our marks against measured ones, which are rough, oxidised and full of defects. Our 52 barriers with HSE06's edges are a mean of 0.6 eV (28%) off, counting three that we couldn't calculate as wholly wrong, and their changes between electrodes 0.47 eV (94%), with 71% of signs right. In GaN the Fermi level always came out too near the valence band, by up to 1.2 eV. In our own tests, HSE06 in the whole stack differed from its edges alone by a mean of 0.15 eV, and by up to 0.7 (25%). An electrode twice as thick moved two stacks' barriers by up to 0.07 eV (3%), and Quantum ESPRESSO matched VASP's PBEsol barriers to a mean of 0.01 eV (under 1%). Faces of nearly the same energy can have very different barriers, and the search can miss a lower one. Between HfO₂, Hf₀.₅Zr₀.₅O₂ and ZrO₂ on one electrode, beyond the usual shift between those films, 30% of the barriers differed by over 0.25 eV (14% of their mean), and the worst by 2.5 eV, which can reverse the change on switching. So such a difference may come from the face that was found, and not from the film or electrode."], "members": [{"member": "ending in (Zr,Ti)O₂", "note": "It has no rotation axis, so its faces can slide as they relax. It has doubts on a band edge that may pin a lower method.", "HSE06's edges on r²SCAN+rVV10's line-up": 1.71}, {"member": "ending in PbO", "note": "It has no rotation axis, so its faces can slide as they relax. ", "HSE06's edges on r²SCAN+rVV10's line-up": 1.33}]}, {"quantity": "the electron barrier at the top electrode, with the polarisation pointing away from it, in eV", "methods_and_checks": ["Each is a shorted, periodic stack at 0 K, relaxed in r²SCAN+rVV10 in VASP from one domain, with interfaces that the learned potential PET-MAD proposed. The other methods are single points on that structure. The electrodes are strained onto the film, by amounts and in cells that can differ between members. An alloy is one ordered arrangement. A stack with an electrode of pure Fe, Co or Ni has collinear spin, and any other has no spin, even if it's magnetic. A barrier is the distance from the Fermi level to the film's band edge, extrapolated to its outermost cations along the straight line of the electrostatic potential at its middle's atoms, whose slope is the field. In a polar (001) fluorite that line is fitted with a tail from each face, which falls to 31% a plane, so its field is the one that the middle would have without the faces' distortions. These ideal interfaces miss our marks against measured ones, which are rough, oxidised and full of defects. Our 52 barriers with HSE06's edges are a mean of 0.6 eV (28%) off, counting three that we couldn't calculate as wholly wrong, and their changes between electrodes 0.47 eV (94%), with 71% of signs right. In GaN the Fermi level always came out too near the valence band, by up to 1.2 eV. In our own tests, HSE06 in the whole stack differed from its edges alone by a mean of 0.15 eV, and by up to 0.7 (25%). An electrode twice as thick moved two stacks' barriers by up to 0.07 eV (3%), and Quantum ESPRESSO matched VASP's PBEsol barriers to a mean of 0.01 eV (under 1%). Faces of nearly the same energy can have very different barriers, and the search can miss a lower one. Between HfO₂, Hf₀.₅Zr₀.₅O₂ and ZrO₂ on one electrode, beyond the usual shift between those films, 30% of the barriers differed by over 0.25 eV (14% of their mean), and the worst by 2.5 eV, which can reverse the change on switching. So such a difference may come from the face that was found, and not from the film or electrode."], "members": [{"member": "ending in (Zr,Ti)O₂", "note": "It has no rotation axis, so its faces can slide as they relax. It has doubts on a band edge that may pin a lower method.", "r²SCAN+rVV10": 1.4, "PBEsol": 1.17, "LDA": 1.13, "RPBE": 1.2}, {"member": "ending in PbO", "note": "It has no rotation axis, so its faces can slide as they relax. ", "r²SCAN+rVV10": 1.02, "PBEsol": 0.9, "LDA": 0.85, "RPBE": 0.92}], "agreement": {"margin": 0.05, "all methods": {"on_each_member's_sign": {"agree": 2, "disagree": 0}, "on_each_pair's_order": {"agree": 1, "disagree": 0}}, "PBEsol against r²SCAN+rVV10": {"on_each_member's_sign": {"agree": 2, "disagree": 0}, "on_each_pair's_order": {"agree": 1, "disagree": 0}, "mean_difference": -0.175, "mean_absolute_difference_as_percent_of_the_mean_size": 14.5, "mean_absolute_difference_in_changes_between_members_as_percent_of_their_mean_size": 28.9}, "LDA against r²SCAN+rVV10": {"on_each_member's_sign": {"agree": 2, "disagree": 0}, "on_each_pair's_order": {"agree": 1, "disagree": 0}, "mean_difference": -0.22, "mean_absolute_difference_as_percent_of_the_mean_size": 18.2, "mean_absolute_difference_in_changes_between_members_as_percent_of_their_mean_size": 26.3}, "RPBE against r²SCAN+rVV10": {"on_each_member's_sign": {"agree": 2, "disagree": 0}, "on_each_pair's_order": {"agree": 1, "disagree": 0}, "mean_difference": -0.15, "mean_absolute_difference_as_percent_of_the_mean_size": 12.4, "mean_absolute_difference_in_changes_between_members_as_percent_of_their_mean_size": 26.3}}}, {"quantity": "the upward polarisation in the film's middle, as a share of the bulk's at the same strain, after relaxing from the upward state", "methods_and_checks": ["Each is a shorted, periodic stack at 0 K, relaxed in r²SCAN+rVV10 in VASP from one domain, with interfaces that the learned potential PET-MAD proposed. The other methods are single points on that structure. The electrodes are strained onto the film, by amounts and in cells that can differ between members. An alloy is one ordered arrangement. A stack with an electrode of pure Fe, Co or Ni has collinear spin, and any other has no spin, even if it's magnetic. The barriers' changes on switching also miss our mark. Eight are a mean of 0.7 eV (130%) from measured ones, which is worse than guessing no change. SrRuO₃'s screening length on BaTiO₃ is 2.1 and 3.4 times two measured ones. An electrode twice as thick moved two stacks' changes by 0.05 eV (14 and 10%). Faces of nearly the same energy can have very different barriers, and the search can miss a lower one. Between HfO₂, Hf₀.₅Zr₀.₅O₂ and ZrO₂ on one electrode, beyond the usual shift between those films, 30% of the barriers differed by over 0.25 eV (14% of their mean), and the worst by 2.5 eV, which can reverse the change on switching. So such a difference may come from the face that was found, and not from the film or electrode."], "members": [{"member": "ending in (Zr,Ti)O₂", "note": "It has no rotation axis, so its faces can slide as they relax. It has doubts on a band edge that may pin a lower method.", "r²SCAN+rVV10": 0.92}, {"member": "ending in PbO", "note": "It has no rotation axis, so its faces can slide as they relax. ", "r²SCAN+rVV10": 1.0}]}, {"quantity": "the top electrode's electron barrier with the polarisation pointing away from it, less that with it pointing towards it, in eV", "methods_and_checks": ["Each is a shorted, periodic stack at 0 K, relaxed in r²SCAN+rVV10 in VASP from one domain, with interfaces that the learned potential PET-MAD proposed. The other methods are single points on that structure. The electrodes are strained onto the film, by amounts and in cells that can differ between members. An alloy is one ordered arrangement. A stack with an electrode of pure Fe, Co or Ni has collinear spin, and any other has no spin, even if it's magnetic. A barrier is the distance from the Fermi level to the film's band edge, extrapolated to its outermost cations along the straight line of the electrostatic potential at its middle's atoms, whose slope is the field. In a polar (001) fluorite that line is fitted with a tail from each face, which falls to 31% a plane, so its field is the one that the middle would have without the faces' distortions. A cubic electrode on a perovskite starts from one registry in both polarities, and otherwise each polarity has its own lowest interfaces. A change in their bonding can outweigh the imperfect screening, and reverse the sign. The barriers' changes on switching also miss our mark. Eight are a mean of 0.7 eV (130%) from measured ones, which is worse than guessing no change. SrRuO₃'s screening length on BaTiO₃ is 2.1 and 3.4 times two measured ones. An electrode twice as thick moved two stacks' changes by 0.05 eV (14 and 10%). Faces of nearly the same energy can have very different barriers, and the search can miss a lower one. Between HfO₂, Hf₀.₅Zr₀.₅O₂ and ZrO₂ on one electrode, beyond the usual shift between those films, 30% of the barriers differed by over 0.25 eV (14% of their mean), and the worst by 2.5 eV, which can reverse the change on switching. So such a difference may come from the face that was found, and not from the film or electrode."], "members": [{"member": "ending in (Zr,Ti)O₂", "note": "It has no rotation axis, so its faces can slide as they relax. It has doubts on a band edge that may pin a lower method.", "r²SCAN+rVV10": 1.08, "PBEsol": 1.02, "LDA": 1.03, "RPBE": 1.02}, {"member": "ending in PbO", "note": "It has no rotation axis, so its faces can slide as they relax. ", "r²SCAN+rVV10": 0.06, "PBEsol": 0.13, "LDA": 0.15, "RPBE": 0.13}], "agreement": {"margin": 0.05, "all methods": {"on_each_member's_sign": {"agree": 2, "disagree": 0}, "on_each_pair's_order": {"agree": 1, "disagree": 0}}, "PBEsol against r²SCAN+rVV10": {"on_each_member's_sign": {"agree": 2, "disagree": 0}, "on_each_pair's_order": {"agree": 1, "disagree": 0}, "mean_difference": 0.005, "mean_absolute_difference_as_percent_of_the_mean_size": 11.4, "mean_absolute_difference_in_changes_between_members_as_percent_of_their_mean_size": 12.7}, "LDA against r²SCAN+rVV10": {"on_each_member's_sign": {"agree": 2, "disagree": 0}, "on_each_pair's_order": {"agree": 1, "disagree": 0}, "mean_difference": 0.02, "mean_absolute_difference_as_percent_of_the_mean_size": 12.3, "mean_absolute_difference_in_changes_between_members_as_percent_of_their_mean_size": 13.7}, "RPBE against r²SCAN+rVV10": {"on_each_member's_sign": {"agree": 2, "disagree": 0}, "on_each_pair's_order": {"agree": 1, "disagree": 0}, "mean_difference": 0.005, "mean_absolute_difference_as_percent_of_the_mean_size": 11.4, "mean_absolute_difference_in_changes_between_members_as_percent_of_their_mean_size": 12.7}}}, {"quantity": "the top electrode's effective screening length, in Å", "methods_and_checks": ["Each is a shorted, periodic stack at 0 K, relaxed in r²SCAN+rVV10 in VASP from one domain, with interfaces that the learned potential PET-MAD proposed. The other methods are single points on that structure. The electrodes are strained onto the film, by amounts and in cells that can differ between members. An alloy is one ordered arrangement. A stack with an electrode of pure Fe, Co or Ni has collinear spin, and any other has no spin, even if it's magnetic. A barrier is the distance from the Fermi level to the film's band edge, extrapolated to its outermost cations along the straight line of the electrostatic potential at its middle's atoms, whose slope is the field. In a polar (001) fluorite that line is fitted with a tail from each face, which falls to 31% a plane, so its field is the one that the middle would have without the faces' distortions. The effective screening length is ε₀ times the barrier's change on switching, over the displacement field's. A cubic electrode on a perovskite starts from one registry in both polarities, and otherwise each polarity has its own lowest interfaces. A change in their bonding can outweigh the imperfect screening, and reverse the sign. The barriers' changes on switching also miss our mark. Eight are a mean of 0.7 eV (130%) from measured ones, which is worse than guessing no change. SrRuO₃'s screening length on BaTiO₃ is 2.1 and 3.4 times two measured ones. An electrode twice as thick moved two stacks' changes by 0.05 eV (14 and 10%). Faces of nearly the same energy can have very different barriers, and the search can miss a lower one. Between HfO₂, Hf₀.₅Zr₀.₅O₂ and ZrO₂ on one electrode, beyond the usual shift between those films, 30% of the barriers differed by over 0.25 eV (14% of their mean), and the worst by 2.5 eV, which can reverse the change on switching. So such a difference may come from the face that was found, and not from the film or electrode."], "members": [{"member": "ending in (Zr,Ti)O₂", "note": "It has no rotation axis, so its faces can slide as they relax. It has doubts on a band edge that may pin a lower method.", "r²SCAN+rVV10": 0.063}, {"member": "ending in PbO", "note": "It has no rotation axis, so its faces can slide as they relax. ", "r²SCAN+rVV10": 0.003}]}, {"quantity": "the field along the polarisation, in MV/cm", "methods_and_checks": ["Each is a shorted, periodic stack at 0 K, relaxed in r²SCAN+rVV10 in VASP from one domain, with interfaces that the learned potential PET-MAD proposed. The other methods are single points on that structure. The electrodes are strained onto the film, by amounts and in cells that can differ between members. An alloy is one ordered arrangement. A stack with an electrode of pure Fe, Co or Ni has collinear spin, and any other has no spin, even if it's magnetic. A barrier is the distance from the Fermi level to the film's band edge, extrapolated to its outermost cations along the straight line of the electrostatic potential at its middle's atoms, whose slope is the field. In a polar (001) fluorite that line is fitted with a tail from each face, which falls to 31% a plane, so its field is the one that the middle would have without the faces' distortions. A cubic electrode on a perovskite starts from one registry in both polarities, and otherwise each polarity has its own lowest interfaces. A change in their bonding can outweigh the imperfect screening, and reverse the sign. The barriers' changes on switching also miss our mark. Eight are a mean of 0.7 eV (130%) from measured ones, which is worse than guessing no change. SrRuO₃'s screening length on BaTiO₃ is 2.1 and 3.4 times two measured ones. An electrode twice as thick moved two stacks' changes by 0.05 eV (14 and 10%). Faces of nearly the same energy can have very different barriers, and the search can miss a lower one. Between HfO₂, Hf₀.₅Zr₀.₅O₂ and ZrO₂ on one electrode, beyond the usual shift between those films, 30% of the barriers differed by over 0.25 eV (14% of their mean), and the worst by 2.5 eV, which can reverse the change on switching. So such a difference may come from the face that was found, and not from the film or electrode."], "members": [{"member": "ending in (Zr,Ti)O₂", "note": "It has no rotation axis, so its faces can slide as they relax. It has doubts on a band edge that may pin a lower method.", "r²SCAN+rVV10": -3.2, "PBEsol": -3.01, "LDA": -3.04, "RPBE": -3.01}, {"member": "ending in PbO", "note": "It has no rotation axis, so its faces can slide as they relax. ", "r²SCAN+rVV10": -0.17, "PBEsol": -0.37, "LDA": -0.45, "RPBE": -0.39}], "agreement": {"margin": 0.3, "all methods": {"on_each_member's_sign": {"agree": 1, "disagree": 0, "too_close_to_tell": 1}, "on_each_pair's_order": {"agree": 1, "disagree": 0}}, "PBEsol against r²SCAN+rVV10": {"on_each_member's_sign": {"agree": 1, "disagree": 0, "too_close_to_tell": 1}, "on_each_pair's_order": {"agree": 1, "disagree": 0}, "mean_difference": -0.005, "mean_absolute_difference_as_percent_of_the_mean_size": 11.6, "mean_absolute_difference_in_changes_between_members_as_percent_of_their_mean_size": 12.9}, "LDA against r²SCAN+rVV10": {"on_each_member's_sign": {"agree": 1, "disagree": 0, "too_close_to_tell": 1}, "on_each_pair's_order": {"agree": 1, "disagree": 0}, "mean_difference": -0.06, "mean_absolute_difference_as_percent_of_the_mean_size": 13.1, "mean_absolute_difference_in_changes_between_members_as_percent_of_their_mean_size": 14.5}, "RPBE against r²SCAN+rVV10": {"on_each_member's_sign": {"agree": 1, "disagree": 0, "too_close_to_tell": 1}, "on_each_pair's_order": {"agree": 1, "disagree": 0}, "mean_difference": -0.015, "mean_absolute_difference_as_percent_of_the_mean_size": 12.2, "mean_absolute_difference_in_changes_between_members_as_percent_of_their_mean_size": 13.5}}}]}